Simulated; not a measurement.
{"formula": "Sr5IrAu", "space_group": "C2/c", "property": "Bader charges", "method": {"name": "r²SCAN, with Bader's analysis of the density", "program": "our DFT code", "known_error": "In our tests on over 100 crystals, our DFT code's and VASP's mean charges of an element differed by 0.01 e in the median, and by about 0.3 e at most, in perchlorates, where our DFT code's match a calculation with all the electrons."}, "notes": ["Sites are numbered by element in the order of the structure's list, and are given only where an element's atoms differ by 0.05 e or more.", "A Bader charge is not an oxidation state: in a salt it's usually smaller, and in an alloy it also counts how the atoms share the space.", "Our own script averages the atoms' charges, and gives any maximum of the density on a bond between two like atoms of a non-metal or metalloid to those atoms.", "Electrons between the atoms, as in an electride, count as an atom's unless the density has a maximum there.", "The values leave out spin–orbit coupling."], "structure": {"cell": {"a": 13.048, "b": 9.274, "c": 10.929, "beta": 113.69}, "sites": [["Sr", "4e", 0, 0.0962, 0.25], ["Sr", "8f", 0.0396, 0.3025, 0.963], ["Sr", "8f", 0.2406, 0.0598, 0.6383], ["Ir", "4a", 0, 0, 0], ["Au", "4e", 0, 0.4417, 0.25]], "relaxed_in": "r²SCAN", "starting_structure": "a calculated one from the Alexandria database"}, "values": {"mean_charges_e": {"Sr": 1.05, "Ir": -2.91, "Au": -2.32}, "charges_of_unlike_sites_e": {"Sr1": 1.16, "Sr2": 1.08, "Sr3": 0.95}, "mean_basin_volumes_Å3": {"Sr": 33.9, "Ir": 65.9, "Au": 67.5}}, "ground_state": {"method": "r²SCAN", "program": "our DFT code", "energy_above_hull_meV_per_atom": 63, "magnetic_order": "none"}, "run_times": {"this_property": ["Our DFT code, r²SCAN single point with Bader charges (14 atoms, 144 k-points): 24 s on 16 vCPUs (AMD EPYC)."]}}